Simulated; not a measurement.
{"formula": "ZnAlAsSe", "space_group": "R3m", "property": "point defect", "of": {"defect": "Ni on Zn's site"}, "method": {"name": "r²SCAN supercell at one k-point, searched from several starting structures in PBEsol, corrected for its size, and set against HSE06's band edges", "program": "VASP 6.6.1, with our DFT code for the band edges and the permittivity, and pydefect 0.10.1 for the correction", "known_error": "Twenty-nine levels of Ti to Cu, nearly all in tetrahedral semiconductors, were 0.2 eV from measured ones on average, but both in gaps of over 3.5 eV were 0.8 too high; formation energies were 0.5 eV off for Schottky and Frenkel pairs, nearly all in halides, and a like calculation of neutral oxygen vacancies was 0.8 eV off."}, "notes": ["Where Ni has a partly filled d or f shell, its levels are less sure, since r²SCAN misplaces such a shell.", "The remaining notes are on the crystal's structure and ground state.", "The gap in r²SCAN is typically 20 to 30% too narrow, by our tests."], "caution": "Some of these results are doubtful; see the notes after them.", "structure": {"cell": {"a": 4.011, "c": 19.629}, "sites": [["Zn", "3a", 0, 0, 0], ["Al", "3a", 0, 0, 0.496], ["As", "3a", 0, 0, 0.1234], ["Se", "3a", 0, 0, 0.6205]], "relaxed_in": "r²SCAN", "starting_structure": "a calculated one, made by putting other elements into a structure from the Materials Project or the Crystallography Open Database and relaxing it with the learned potential PET-OMat"}, "values": {"host_band_gap_eV": 2.42, "stable_charges": [0, -1], "transition_levels": [{"charges": "0/-1", "above_valence_band_eV": 1.44, "below_conduction_band_eV": 0.98}], "formation_energy_with_fermi_level_at_valence_band_top_eV": {"+1": 1.37, "0": 1.16, "-1": 2.6, "-2": 5.22}, "formation_energy_with_fermi_level_in_mid_gap_eV": 1.16, "growth_for_these_energies": {"favours_the_defect": "most", "chemical_potentials_from_elements_at_0_K_eV": {"Ni": -0.35, "Zn": -0.62}, "in_equilibrium_with": ["solid AlAs from the Materials Project", "solid NiAl from the Materials Project", "solid Ni₁₁As₈ from the Materials Project", "solid ZnAl₂Se₄ from the Materials Project"]}, "unpaired_electrons": {"0": 2, "-1": 1}, "capture_of_a_carrier": {"charge_before": -1, "captures": "hole", "zero_phonon_line_eV": 1.44, "relaxation_energy_eV": 0.17, "mean_phonon_energy_meV": 31, "huang_rhys_factor": 5.6, "classical_barrier_to_nonradiative_capture_eV": 2.32, "emission_peak_if_radiative_eV": 1.26, "emission_width_at_300_K_eV": 0.24}}, "ground_state": {"method": "r²SCAN", "program": "our DFT code", "energy_above_hull_meV_per_atom": 1, "magnetic_order": "none"}, "notes_on_the_results": {"notes": ["Charges from +2 to −2 were calculated, in a supercell of 48 atoms whose images lie 10.6 Å apart. There, at one mean-value k-point, away from Γ, VASP relaxed 21 defect structures with PBEsol, and then, with r²SCAN, the best at each charge that the defect held. A relaxation stops, often at its first step in the second functional, once it is predicted to gain under 4 meV more in the first or 8 meV in the second, and that gain is counted. One that runs out of steps may have up to 50 meV left. The size correction (after Kumagai and Oba) uses a static permittivity of 10.0.", "Aligned by the mean electrostatic potential, HSE06's valence-band top lies 0.25 eV below r²SCAN's, and its conduction-band bottom 0.17 eV above r²SCAN's, whose gap is 2.00 eV with the supercell's settings. Unless it is said below, a deep level stays put while those edges move, so its depth changes by that edge's shift.", "No positive state was found to be stable in the gap (though the crossing (+1/0) lies only 0.20 eV inside the valence band).", "At a charge of 0, with two unpaired electrons and 80% of the atoms' spin on one Ni, it has 3 Se at 2.40 to 2.43 Å and 1 As at 2.42 Å, where Zn had 1 As at 2.42 Å and 3 Se at 2.49 Å. At a charge of −1, with one unpaired electron and 92% of the atoms' spin on one Ni, it has 1 As at 2.39 Å and 3 Se at 2.41 Å, where Zn had 1 As at 2.42 Å and 3 Se at 2.49 Å.", "These energies put the crystal 1 meV per atom above its competing phases of other formulas, which is within the functional's error, so it is taken as level with them, which narrows the chemical potentials' range or fixes them.", "At a charge of −1 the defect can capture a hole from the valence-band top, which frees 1.44 eV. The atoms then move, by 2.0 amu^½ Å in mass-weighted distance, and give 0.17 eV to phonons, so the emission peaks at 1.26 eV. Of that relaxation, 0.07 eV is the correction for the cell's size, mostly for the ions' polarisation beyond it. The motion and its forces are only those within the cell. By the forces that set off that motion, the phonons' mean energy is 31 meV, and so the Huang–Rhys factor is 5.6. That makes the band 0.17 eV wide at half its height in the cold, and 0.24 eV at 300 K. The two states' parabolas cross 2.3 eV up, which is the classical barrier to capture without light. Any error in HSE06's gap passes into these energies. Stiff modes rule the phonons' mean energy, so the Huang–Rhys factor is a lower bound. This isn't the light of a transition within Ni's own d or f shells, which wasn't calculated. In our tests in GaN, this method's emission peaks were 0.15 to 0.9 eV too low.", "At a charge of +1, where it isn't stable, the last carriers may be the band's own, which only so small a cell holds near the defect. An electron that might trap itself beside it wasn't sought. Only the nearest neighbours are listed, so longer bonds may be left out. HSE06 often makes so wide a gap too narrow, by a few tenths of an eV or, in the widest, by over 2 eV, so levels may lie further from one edge or both than is given, and one just inside the true gap may be missed. The edges' error also passes into the formation energies of charged states, and of those with a shallow or localised carrier."]}, "run_times": {"this_property": ["Our DFT code, r²SCAN single point (4 atoms, 108 k-points): 3 s on 4 vCPUs (AMD EPYC 9R45).", "Our DFT code, HSE06 single point (4 atoms, 108 k-points): 9 s on 16 vCPUs (AMD EPYC).", "Our DFT code, r²SCAN single point with band energies (4 atoms, 196 k-points, bands at 4 k-points): 8 s on 4 vCPUs (AMD EPYC).", "Our DFT code, r²SCAN DFPT Γ-point phonons, permittivity and Born charges with their ground state (4 atoms, 196 k-points, further k-points of its own for the field's response): 57 s on 4 vCPUs (Intel Xeon 6975P-C).", "pydefect, finite-size charge corrections, 23 runs: 2 to 3 s each on 4 vCPUs (AMD EPYC), summing to 52 s.", "Its runs, timed or not, include those on the perfect crystal, and any on an element, but not those behind its hull of competing phases."]}}